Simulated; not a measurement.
{"material": "amorphous Sb₃₃Ge₁₇Te₅₀", "family": "selector and phase-change alloys", "design": {"base": "Te", "second": "Ge", "second_percent": 17, "third": "Sb", "third_percent": 33, "fourth": null, "fourth_percent": 0}, "nominal_atomic_percent": {"Ge": 17.0, "Sb": 33.0, "Te": 50.0}, "method": "One cell of this glass, which learned potentials quenched from the melt and DFT then relaxed. One cell's values scatter about the glass's. The melts were cooled under a load, which was chosen to bring six trial glasses near their measured densities. So fast a quench leaves more disorder than a real glass has, and the composition may really crystallise or unmix. VASP then calculated the cells in r²SCAN+rVV10 at one k-point, without spin. A cell counts as relaxed if no force is over 0.15 eV/Å. A learned potential proposes how the ions follow a strain or a field, and directions in which it slides are pinned. That can leave one cell's modulus a fifth too high. The moduli are Voigt's averages, an upper bound. Neighbours are counted within 0.4 Å of the sum of their covalent radii but not across four-membered rings, and their means are over the atoms. The mean bond length averages each kind of bond's median. The formation energy is from the elements' crystals and molecules, whose runs had their own cutoff and k-meshes, with no correction. The electrons' responses are plain r²SCAN's. The spectrum is of independent electrons on a finer mesh, with the empty bands raised by HSE06's shift. Tauc's line is fitted where α is 100,000 to 400,000 per cm. The index is at 1550 nm, from that spectrum alone. The index leaves out the defects' absorption, below the Tauc gap or under 0.25 eV in r²SCAN. A nearly gapless cell's index can be a fifth from the others'.", "check_against_measurements": {"summary": "Against measurements on chalcogenide films and glasses, this method's mean error, and its root-mean-square error in a change, were: density 3% low and 4% (32 cases, and 1 with no value); Young's modulus 14% low and 20% (32 cases); index 7% high and 11% (18 cases); dielectric constant κ 4% high and 24% (8 cases, and 2 with no value); Tauc gap 22% low and 29% (27 cases). Over amorphous materials of all sorts, they were 1% high and 2% for 50 bond lengths, and 1% high and 13% for 53 coordination numbers. Between like materials the Tauc gap did no better than predicting no change. There were too few cases to judge dielectric constant κ. No formation energy or thermal conductivity was compared.", "properties": {"density": {"bar": "met", "least_change_taken_as_resolved": "10%"}, "Young's modulus": {"bar": "missed, with an error in a change of 20%, against a bar of 13% and 44% for predicting no change", "least_change_taken_as_resolved": "22%"}, "refractive index": {"bar": "missed, with an error in a change of 11%, against a bar of 3.5% and 22% for predicting no change", "least_change_taken_as_resolved": "13%"}, "mean bond length": {"bar": "missed, with an error in a change of 2.7% among films, against a bar of 2% and 22% for predicting no change", "least_change_taken_as_resolved": "4%"}, "mean coordination number": {"bar": "missed, with an error in a change of 13% (15% among films), against a bar of 10% and 69% for predicting no change", "least_change_taken_as_resolved": "17%"}}, "failed": {"Tauc gap, between like materials": "an error in a change of 29%, against a bar of 9% and 24% for predicting no change"}}, "atoms_in_the_cell": {"Ge": 17, "Sb": 32, "Te": 49}, "density_g_per_cm3": 5.775, "youngs_modulus_gpa": 22.288, "mean_coordination": 2.939, "mean_bond_length_angstrom": 2.836, "formation_energy_ev_per_atom": 0.039, "refractive_index": 5.146, "tauc_gap_ev": 0.459, "bulk_modulus_gpa": 18.386, "shear_modulus_gpa": 8.586, "hse06_gap_between_levels_at_gamma_ev": 0.348, "failures": ["It gave no response to a field. Its gap in r²SCAN is under 0.25 eV, which is too narrow for a finite field."], "structure_from_the_learned_potential": {"cubic_cell_side_angstrom": 14.685, "positions_angstrom": {"Ge": [[1.78, 7.885, 2.544], [11.432, 10.113, 8.376], [10.621, 13.202, 3.284], [11.998, 2.691, 5.222], [10.585, 3.289, 14.009], [0.832, 9.763, 5.731], [1.253, 12.783, 10.999], [8.92, 4.058, 3.132], [12.575, 2.619, 9.33], [0.285, 1.258, 10.016], [11.443, 6.809, 0.118], [14.413, 10.999, 3.884], [12.39, 11.761, 11.648], [3.703, 7.776, 0.793], [11.244, 13.437, 13.431], [9.395, 10.399, 1.129], [10.62, 9.611, 4.524]], "Sb": [[2.687, 0.298, 10.919], [4.936, 4.394, 9.258], [11.582, 5.14, 6.249], [4.354, 12.107, 13.346], [7.233, 5.707, 8.067], [2.927, 13.375, 2.332], [13.927, 1.571, 12.85], [2.856, 10.656, 11.32], [2.178, 6.323, 6.375], [1.541, 11.362, 7.708], [12.872, 6.763, 4.166], [6.69, 5.993, 1.922], [8.716, 0.185, 1.107], [8.305, 0.899, 8.58], [5.935, 5.6, 5.471], [7.442, 7.606, 14.266], [14.214, 5.191, 0.183], [9.299, 2.026, 11.791], [13.623, 8.085, 6.687], [9.197, 9.285, 11.614], [1.091, 6.182, 10.447], [5.331, 1.961, 2.148], [12.742, 7.63, 11.424], [8.86, 3.441, 7.351], [0.878, 9.786, 13.206], [5.229, 7.744, 12.211], [3.872, 0.274, 8.251], [3.302, 4.004, 13.578], [14.556, 0.125, 6.115], [4.211, 10.278, 8.215], [2.611, 14.319, 14.217], [7.487, 11.945, 7.609]], "Te": [[9.369, 6.234, 4.947], [0.795, 5.625, 3.565], [13.056, 4.24, 12.377], [5.178, 12.682, 9.477], [11.748, 1.036, 7.27], [11.874, 9.577, 13.302], [9.912, 11.682, 10.255], [14.511, 5.362, 7.61], [3.683, 3.971, 6.169], [14.28, 2.193, 4.086], [0.121, 13.308, 2.74], [3.018, 9.108, 4.509], [5.764, 8.607, 2.413], [4.092, 4.909, 1.783], [11.582, 11.871, 1.045], [8.082, 2.879, 0.475], [10.096, 1.689, 3.815], [6.007, 1.638, 10.078], [6.321, 13.911, 2.239], [10.232, 4.072, 9.841], [2.999, 1.264, 3.549], [12.228, 11.809, 5.151], [11.795, 4.5, 1.722], [5.916, 4.988, 11.948], [1.857, 6.85, 13.183], [1.02, 2.743, 0.409], [9.261, 9.578, 6.834], [4.838, 1.49, 13.981], [8.61, 11.274, 3.497], [9.571, 5.894, 13.068], [6.736, 8.972, 10.153], [5.677, 10.767, 5.827], [8.595, 13.935, 13.097], [3.429, 7.079, 9.07], [7.656, 10.715, 13.922], [9.743, 7.909, 1.879], [7.344, 14.383, 6.212], [11.602, 0.624, 10.983], [2.551, 13.349, 6.013], [0.019, 12.715, 13.346], [12.045, 0.848, 0.282], [14.022, 13.354, 9.254], [2.931, 10.532, 0.544], [14.219, 9.213, 1.956], [1.141, 2.12, 7.636], [6.929, 3.06, 4.799], [2.053, 3.539, 10.856], [10.721, 7.729, 9.452], [14.375, 9.548, 10.222]]}}, "structure_relaxed_by_dft": {"cubic_cell_side_angstrom": 14.848, "positions_angstrom": {"Ge": [[1.861, 8.076, 2.635], [11.765, 10.181, 8.331], [11.027, 13.429, 3.14], [11.948, 3.013, 5.311], [10.909, 3.187, 14.251], [0.892, 10.062, 5.896], [1.152, 12.438, 10.713], [8.796, 4.276, 3.322], [12.461, 2.607, 9.631], [14.841, 0.851, 10.242], [11.482, 6.92, 0.016], [14.73, 11.317, 3.989], [12.556, 11.835, 11.65], [3.81, 8.166, 0.869], [11.371, 13.919, 13.028], [9.693, 10.607, 1.132], [10.979, 9.853, 4.436]], "Sb": [[2.546, 14.709, 10.722], [4.754, 4.418, 9.354], [11.782, 5.546, 6.314], [4.459, 12.161, 13.525], [7.059, 5.704, 8.099], [3.117, 13.696, 2.219], [0.008, 1.904, 13.031], [3.093, 10.572, 11.538], [1.639, 6.199, 6.87], [1.857, 11.668, 7.811], [13.096, 7.229, 4.306], [6.811, 6.242, 2.235], [8.928, 0.147, 1.104], [8.314, 0.849, 8.333], [5.643, 5.696, 5.549], [7.567, 7.729, 14.62], [14.337, 5.397, 0.46], [8.923, 2.235, 11.939], [13.919, 8.335, 6.823], [9.476, 9.339, 11.716], [0.73, 5.663, 11.078], [5.523, 2.022, 2.101], [12.97, 7.692, 11.427], [8.781, 3.498, 7.267], [0.887, 9.838, 13.269], [5.43, 7.973, 12.447], [4.231, 0.029, 8.29], [3.5, 4.181, 13.877], [14.393, 0.283, 6.168], [4.366, 10.28, 8.41], [2.735, 14.453, 14.123], [7.708, 12.125, 7.415]], "Te": [[9.294, 6.305, 5.212], [0.682, 5.762, 3.322], [13.284, 4.223, 12.508], [5.481, 12.634, 9.579], [11.847, 1.172, 7.252], [12.118, 9.558, 13.432], [10.075, 11.7, 10.229], [14.424, 4.491, 8.054], [3.454, 4.008, 6.271], [14.133, 2.224, 4.118], [0.326, 13.636, 2.894], [2.98, 8.862, 4.905], [5.814, 8.936, 2.485], [4.312, 4.998, 1.866], [11.894, 11.976, 0.971], [8.301, 2.819, 0.551], [10.03, 1.914, 3.978], [6.475, 1.651, 10.371], [6.467, 14.082, 2.193], [10.196, 4.129, 9.769], [3.129, 1.356, 3.463], [12.492, 12.076, 5.19], [11.842, 4.472, 1.66], [5.852, 5.157, 12.029], [1.897, 6.798, 13.457], [1.111, 3.038, 0.696], [9.634, 9.641, 6.747], [4.899, 1.501, 14.061], [8.929, 11.578, 3.484], [9.539, 6.124, 13.16], [6.962, 8.968, 10.294], [5.88, 10.553, 5.991], [8.678, 14.196, 13.181], [3.066, 6.871, 9.309], [7.986, 10.784, 14.009], [9.901, 8.073, 1.913], [6.949, 14.601, 6.157], [10.93, 0.591, 10.789], [2.882, 13.636, 6.111], [0.057, 12.646, 13.211], [12.291, 0.837, 0.003], [13.623, 13.412, 9.387], [2.845, 10.77, 0.568], [14.501, 9.53, 2.065], [1.056, 1.984, 7.999], [6.761, 3.187, 4.843], [2.149, 3.148, 11.326], [10.952, 7.826, 9.453], [14.662, 9.639, 10.345]]}}, "run_times": ["melt and quench on a learned NEP in LAMMPS, and an anneal on PET-MAD-S 1.6, 6 runs (98 to 102 atoms): 854 to 1,156 s each on 4 vCPUs (AMD EPYC).", "r²SCAN+rVV10 relaxation in VASP, 6 runs (98 to 102 atoms): 584 to 2,580 s each on 16 vCPUs (AMD EPYC, Intel Xeon).", "r²SCAN response to a field in VASP, with no result: 106 s on 16 vCPUs (AMD EPYC).", "r²SCAN+rVV10 elastic constants in VASP, 6 runs (98 to 102 atoms): 908 to 1,873 s each on 16 vCPUs (AMD EPYC, Intel Xeon).", "HSE06 levels in VASP, 4 runs (98 to 102 atoms): 172 to 241 s each on 16 vCPUs (AMD EPYC).", "r²SCAN optical spectrum in VASP, 4 runs (98 to 102 atoms): 470 to 969 s each on 16 vCPUs (AMD EPYC).", "r²SCAN response to a field in VASP, 3 runs (98 to 102 atoms): 2,078 to 6,418 s each on 16 vCPUs (AMD EPYC, Intel Xeon).", "r²SCAN+rVV10 force constants in VASP, 2 runs (98 to 102 atoms): 476 to 557 s each on 16 vCPUs (AMD EPYC, Intel Xeon)."]}